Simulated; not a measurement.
{"formula": "Sr2BiZnO5", "space_group": "Cmc2_1", "property": "relaxed structure and formation energy", "method": {"name": "r²SCAN", "program": "dft", "known_error": "On oxides and halides in our tests, it missed measured formation enthalpies by 0.07 eV per atom and volumes by 1% on average. Its competing phases and elements may have used any of our builds. Put on one zero, their energies agreed within 0.13 meV per atom in nine of ten, but about one magnetic run in fifty ended in another state."}, "notes": ["A learned potential took the relaxation's first steps, and DFT finished it. No distortion of lower symmetry was looked for, except any that an order of spins or orbitals brings, so the crystal may be unstable against one.", "The values with spin–orbit coupling rest on a further run, with no atom moved. All the others leave it out. In our tests on four compounds of Pb, formation energies lay 0.12 eV per atom below measured enthalpies on average without the coupling, and 0.03 below with it.", "The hull is built from a list of measured and predicted phases of these elements, in the same method. Most of those were relaxed by a learned potential and then loosely by DFT, which in a few left the potential's cell as it was.", "Without spin–orbit coupling, which lowers free atoms of Tl, Pb, Bi and Po, the cohesive energy is too high.", "The states at the Fermi level are averaged over about 0.1 eV.", "A label such as Sr1 counts that element's sites, in the structure's order.", "Our list of phases has no other structure of this formula, so none was compared."], "caution": "Some of these results are doubtful; see the notes after them.", "values": {"formation_energy_eV_per_atom": -2.072, "energy_above_hull_meV_per_atom": 78, "cohesive_energy_eV_per_atom": 4.47, "band_gap_eV": 0.0, "states_at_fermi_level_per_eV_per_atom": 0.2, "unenhanced_sommerfeld_coefficient_mJ_per_K2_per_mol_of_atoms": 0.48, "density_g_per_cm3": 6.77, "volume_Å3_per_atom": 14.44, "magnetic_order": "none", "formation_energy_with_spin_orbit_eV_per_atom": -2.02, "band_gap_with_spin_orbit_eV": 0.0, "states_at_fermi_level_with_spin_orbit_per_eV_per_atom": 0.2, "dimensions_of_bonding": 3, "is_polar": true, "nearest_neighbours_Å": {"Zn–O": 1.93, "Bi–O": 2.23, "Sr–O": 2.48}, "neighbours": {"Sr1 and Sr2": "8 O at 2.48 to 2.88 Å", "Bi": "6 O at 2.23 to 2.29 Å [BiO₆ octahedron, angles 80 to 101°]", "Zn": "4 O (1 at 1.93, 2 at 1.98 and 1 at 2.12 Å) [ZnO₄, with angles of 94, 104, 114 and 123°]", "O1": "2 Zn at 1.98 Å (123° apart), 1 Bi at 2.29 Å and 2 Sr at 2.83 and 2.86 Å", "O2 and O3": "2 Bi at 2.25 to 2.27 Å (99 to 101° apart) and 3 Sr at 2.59 to 2.88 Å", "O4": "1 Zn at 2.12 Å, 1 Bi at 2.23 Å (Zn–O–Bi 170°) and 4 Sr (2 at 2.66 and 2 at 2.80 Å)", "O5": "1 Zn at 1.93 Å and 4 Sr (2 at 2.48 and 2 at 2.49 Å)"}, "shortest_distances_of_other_pairs_Å": {"Sr–Zn": 3.19, "Sr–Bi": 3.3, "Bi–Zn": 3.37, "Sr–Sr": 3.45, "Bi–Bi": 3.47, "Zn–Zn": 3.47}, "lowest_mixture_of_other_formulas": [{"formula": "Sr6Bi2O11", "space_group": "P1", "share_of_atoms": 0.528, "formation_energy_eV_per_atom": -2.376, "structure_is_by_analogy": true}, {"formula": "Sr2Bi2O5", "space_group": "Pnma", "share_of_atoms": 0.25, "formation_energy_eV_per_atom": -2.13, "structure_is_from": "the Materials Project"}, {"formula": "ZnO", "space_group": "P6_3mc", "share_of_atoms": 0.222, "formation_energy_eV_per_atom": -1.636, "structure_is_from": "the Materials Project"}], "energy_above_that_mixture_meV_per_atom": 78}, "structure": {"cell": {"a": 3.466, "b": 14.357, "c": 10.447}, "sites": [["Sr", "4a", 0, 0.107, 0], ["Sr", "4a", 0, 0.122, 0.4001], ["Bi", "4a", 0, 0.2146, 0.6893], ["Zn", "4a", 0, 0.4851, 0.2254], ["O", "4a", 0, 0.057, 0.6553], ["O", "4a", 0, 0.2839, 0.0488], ["O", "4a", 0, 0.2952, 0.3259], ["O", "4a", 0, 0.3696, 0.6905], ["O", "4a", 0, 0.4991, 0.4091]], "relaxed_in": "r²SCAN", "before_relaxation": {"source": "a calculated one from the Alexandria database", "space_group": "Cmc2_1", "cell": {"a": 3.494, "b": 14.537, "c": 10.635}, "sites": [["Sr", "4a", 0, 0.1066, 0], ["Sr", "4a", 0, 0.1224, 0.3994], ["Bi", "4a", 0, 0.2155, 0.6874], ["Zn", "4a", 0, 0.4838, 0.2264], ["O", "4a", 0, 0.0585, 0.6539], ["O", "4a", 0, 0.2825, 0.0456], ["O", "4a", 0, 0.2939, 0.3251], ["O", "4a", 0, 0.3707, 0.6886], ["O", "4a", 0, 0.4994, 0.4089]]}}, "notes_on_the_results": {"notes": ["Through its 8 O, Sr1 shares faces with 3 Sr, edges with 3 Sr, 3 Bi and 2 Zn, and corners with 4 Sr, 3 Bi and 2 Zn. Through its 8 O, Sr2 shares faces with 3 Sr and 1 Bi, edges with 3 Sr, 2 Bi and 2 Zn, and corners with 4 Sr, 2 Bi and 2 Zn. Through its 6 O, Bi shares a face with 1 Sr, edges with 5 Sr and 2 Bi, and corners with 5 Sr and 3 Zn. Through its 4 O, Zn shares edges with 4 Sr, and corners with 4 Sr, 3 Bi and 2 Zn (Zn–O–Zn 123°).", "The formation energy is relative to fcc Sr (ferromagnetic in r²SCAN, unlike the real metal; the moments lower that metal by about 8 meV per Sr atom), rhombohedral Bi, hcp Zn and O₂ molecules.", "No lower state came from starting with parallel spins.", "Its electrons could fill whole bands, but these overlap the next by at least 1.18 eV.", "By the formula's charges, its Bi has a partly filled s shell, so in the real crystal those ions may split into two valences and open a gap. In our tests BaBiO₃, SrBiO₃ and BiO₂ were metals with one Bi site, but had gaps in lower forms with two."]}, "run_times": {"relaxation_and_ground_state": ["The learned potential PET-MAD, first guess at the structure, which DFT may not use (18 atoms): 14 s on 4 vCPUs (AMD EPYC).", "r²SCAN single point, 4 runs (18 atoms): from 19 s (80 k-points, light settings) to 60 s (40 k-points, spin-polarised) on 4 vCPUs (Intel Xeon), summing to 2.5 min.", "r²SCAN single point (18 atoms, 432 k-points): 23 s on 16 vCPUs (Intel Xeon).", "r²SCAN relaxation (18 atoms, 180 k-points, 6 steps): 63 s on 16 vCPUs (Intel Xeon).", "r²SCAN single point with band energies (18 atoms, 180 k-points, bands at 181 k-points): 23 s on 16 vCPUs (AMD EPYC).", "r²SCAN single point with density of states (18 atoms, 80 k-points, 640-point k-mesh for the density of states): 14 s on 16 vCPUs (AMD EPYC).", "r²SCAN+SOC single point with density of states (18 atoms, 80 k-points, 640-point k-mesh for the density of states): 2.4 min on 16 vCPUs (Intel Xeon).", "Together these used 82 vCPU-minutes."]}}